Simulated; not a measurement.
{"formula": "Y2Se3", "space_group": "Fddd", "property": "point defect", "of": {"defect": "As on Se's site", "site": ["Se", "32h", 0.1178, 0.3729, 0.2063]}, "method": {"name": "DD-RSH-CAM supercell at one k-point, with the atoms held where r²SCAN+rVV10 left them after a search in PBEsol, and corrected for its size", "program": "VASP 6.6.1, with our DFT code for the band gap and the permittivities, and pydefect 0.10.1 for the correction", "known_error": "Four deep acceptors' levels were 0.4 to 1.2 eV deeper than measured."}, "notes": ["Charges from +3 to −1 were calculated, in a supercell of 60 atoms whose images lie 11.5 Å apart. There, at one mean-value k-point, away from Γ, VASP relaxed 20 defect structures with PBEsol, and then, with r²SCAN+rVV10, the best at each charge that the defect held. A relaxation stops, often at its first step in the second functional, once it is predicted to gain under 4 meV more in the first or 8 meV in the second, and that gain is counted. One that runs out of steps may have up to 50 meV left. The size correction (after Kumagai and Oba) uses a static permittivity of 14.3 to 15.1 by axis. Of two sites it is on the one that is lowest at a charge of −1, by 0.09 eV in PBEsol. Its other charges were started only there, and on another site its levels may differ.", "Only the nearest neighbours are listed, so longer bonds may be left out.", "The remaining notes are on the crystal's structure and ground state.", "The gap in r²SCAN+rVV10 is typically 20 to 30% too narrow, by our tests."], "caution": "Some of these results are doubtful; see the notes after them.", "values": {"host_band_gap_eV": 2.43, "stable_charges": [3, 1, 0, -1], "transition_levels": [{"charges": "+3/+1", "above_valence_band_eV": 0.53, "below_conduction_band_eV": 1.9}, {"charges": "+1/0", "above_valence_band_eV": 0.86, "below_conduction_band_eV": 1.56}, {"charges": "0/-1", "above_valence_band_eV": 1.16, "below_conduction_band_eV": 1.27}]}, "structure": {"origin_choice": 2, "cell": {"a": 8.176, "b": 11.46, "c": 24.404}, "sites": [["Y", "16g", 0.125, 0.125, 0.0409], ["Y", "16g", 0.125, 0.125, 0.3779], ["Se", "16e", 0.368, 0.125, 0.125], ["Se", "32h", 0.1178, 0.3729, 0.2063]], "relaxed_in": "r²SCAN+rVV10", "starting_structure": "a calculated one from the Materials Project"}, "ground_state": {"method": "r²SCAN+rVV10", "program": "our DFT code", "energy_above_hull_meV_per_atom": 0, "magnetic_order": "none"}, "notes_on_the_results": {"notes": ["VASP then ran DD-RSH-CAM on six of the defect's structures and on the perfect cell, with the atoms held. Those are the states that were stable in r²SCAN or might become so, and the hybrid hasn't tested any other charge. The valence-band top is the perfect cell's highest level, moved by r²SCAN's step from its k-point to the true top, and the gap of 2.4 eV is DD-RSH-CAM's by our DFT code. DD-RSH-CAM's share of exact exchange falls from 100% at short range to 16% at long range, which is the inverse of the crystal's electronic permittivity, and is half way between at 0.4 Å.", "As the Fermi level rises through the gap, the defect's charge goes from +3 to +1, then 0, then −1. (+3/+1) lies 0.53 eV above the valence-band top and 1.90 eV below the conduction-band bottom. It takes more than one electron at once (negative U), and there the charge +2 lies 0.35 eV higher. (+1/0) lies 0.86 eV above the valence-band top and 1.56 eV below the conduction-band bottom. (0/−1) lies 1.16 eV above the valence-band top and 1.27 eV below the conduction-band bottom.", "Counting from the valence-band top, the study from r²SCAN+rVV10's energies, in HSE06's gap of 2.1 eV, has (+3/+1) at 0.20 eV; (+1/0) unsettled at 0.27 eV; (0/−1) at 0.89 eV. That puts (+3/+1) 1.87 eV and (0/−1) 1.18 eV below HSE06's conduction-band bottom. That study's energy at a charge of 0 isn't plain r²SCAN's, whose self-interaction tends to spread a carrier. The trapped hole's energy is taken from its orbital, as calculated in the same structure without that carrier.", "At a charge of −1, it has 4 Y at 2.79 Å, where Se had 4 Y at 2.85 Å. At a charge of 0, with one unpaired electron and 61% of the atoms' spin on one As, it has 4 Y at 2.85 to 2.89 Å, where Se had 4 Y at 2.85 Å. At a charge of +1, it has 1 Se at 2.59 Å and 4 Y at 2.77 to 2.97 Å, where Se had 4 Y at 2.85 Å, and lies 0.6 Å off the site, and one Se atom has moved 0.7 Å towards the defect's site. At a charge of +3, it has 2 Se at 2.44 Å and 1 Y at 2.81 Å, where Se had 4 Y at 2.85 Å (of which 3 Y are now 3.11 to 4.26 Å away), and lies 1.8 Å off the site, and one Y atom has moved 1.4 Å away from the defect's site.", "With self-interaction taken out, the study in r²SCAN traps a hole 0.89 eV from the valence-band top, at a charge of 0. Methods can differ by half an eV or more on such a carrier, even on one structure.", "In r²SCAN another spin lay about as low at a charge of +1. The hybrid wasn't run with that spin, so such a charge may be more stable than it seems here."]}, "run_times": {"this_property": ["Our DFT code, r²SCAN DFPT permittivity and Born charges with their ground state (20 atoms, 32 k-points, further k-points of its own for the field's response): 87 s on 16 vCPUs (AMD EPYC).", "Our DFT code, RPA@r²SCAN dielectric matrix at one q-point with its ground state (20 atoms, 2 k-points, 2,385 empty bands, 100 eV screening cutoff): 1.7 min on 16 vCPUs (AMD EPYC).", "Our DFT code, DD-RSH-CAM single point (20 atoms, 25 k-points): 2.8 min on 32 vCPUs (AMD EPYC).", "Our DFT code, DD-RSH-CAM's screened stand-in single point with band energies (20 atoms, 25 k-points, bands at 1 k-point): 3.0 min on 32 vCPUs (AMD EPYC).", "Our DFT code, r²SCAN single point (20 atoms, 25 k-points): 19 s on 4 vCPUs (AMD EPYC).", "Our DFT code, r²SCAN single point (20 atoms, 96 k-points): 13 s on 16 vCPUs (AMD EPYC).", "Our DFT code, r²SCAN single point with band energies (20 atoms, 25 k-points, bands at 33 k-points): 14 s on 16 vCPUs (AMD EPYC).", "Our DFT code, r²SCAN single point with band energies (20 atoms, 25 k-points, bands at 8 k-points): 22 s on 4 vCPUs (AMD EPYC).", "Our DFT code, HSE06 single point with band energies (20 atoms, 25 k-points, bands at 1 k-point): 2.8 min on 32 vCPUs (AMD EPYC).", "Our DFT code, r²SCAN single point with band energies (20 atoms, 32 k-points, bands at 4 k-points): 20 s on 4 vCPUs (AMD EPYC).", "Our DFT code, r²SCAN DFPT Γ-point phonons, permittivity and Born charges with their ground state (20 atoms, 32 k-points, further k-points of its own for the field's response): 2.4 min on 16 vCPUs (AMD EPYC).", "pydefect, finite-size charge corrections, 31 runs: 2 to 4 s each on 4 vCPUs (AMD EPYC), summing to 87 s.", "Its runs, timed or not, include those on the perfect crystal, and the semilocal search for the defect's structures."]}}